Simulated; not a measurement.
{"series": "Capture at the levels of W_Al in wurtzite AlN", "what_changes": "the charge", "about": "These values are gathered from the members' own records, and the series may have further members that aren't given here. A pair of members is compared in the methods that have both. The methods disagree on it if two put it in opposite orders, each by more than any stated margin, and it's otherwise too close to tell if one is within that margin. Signs are counted likewise. A percentage is null where the mean size is within the margin. Agreement between methods doesn't show that they're right.", "quantities": [{"quantity": "the level above the valence band, in eV", "methods_and_checks": ["DFT, in supercells of 120 to 224 sites, with the screened hybrid HSE06, r²SCAN with 1/ε∞ of exact exchange (DD-r²SCAN), the middle-range hybrid HISS and plain r²SCAN. Each has its own band edges and its own curves, along the line between the two charges' minima. A small v is a vacancy. HSE06's levels passed their lab check, missing 55 measured ones, mostly in Si, Ge and GaN, by 0.13 eV on average (10% of the gap), while HISS's and r²SCAN's failed it. HSE06's differences within a host missed by 0.14 eV, nearly their own mean size, its only three in oxides were about 0.4 eV too shallow, and no gate oxide or silicon nitride was checked."], "members": [{"member": "(+3/+2)", "HSE06": 1.64, "DD-r²SCAN": 2.03, "HISS": 1.94, "r²SCAN": 1.18}, {"member": "(+2/+1)", "DD-r²SCAN": 2.63, "HISS": 2.6, "r²SCAN": 1.77}, {"member": "(+1/0)", "note": "Its own record has further notes.", "HSE06": 4.07, "DD-r²SCAN": 4.52, "HISS": 4.53, "r²SCAN": 3.52}, {"member": "(0/-1)", "note": "Its own record has further notes.", "HSE06": 4.56, "DD-r²SCAN": 5.05, "HISS": 5.07, "r²SCAN": 4.03}, {"member": "(-1/-2)", "note": "Its own record has further notes.", "HSE06": 5.19, "DD-r²SCAN": 5.71, "HISS": 5.76, "r²SCAN": 4.64}]}, {"quantity": "the mean of the two charges' relaxation energies, in eV", "methods_and_checks": ["DFT, in supercells of 120 to 224 sites, with the screened hybrid HSE06, r²SCAN with 1/ε∞ of exact exchange (DD-r²SCAN), the middle-range hybrid HISS and plain r²SCAN. Each has its own band edges and its own curves, along the line between the two charges' minima. A small v is a vacancy. These missed their lab check: 20 in HSE06, mostly in GaN, were too large by 0.17 eV on average (53% of their mean), as an offset and not a factor, though changes within a host were good to 28%."], "members": [{"member": "(+3/+2)", "HSE06": 0.81, "DD-r²SCAN": 0.85, "HISS": 0.9, "r²SCAN": 0.76}, {"member": "(+2/+1)", "HSE06": 0.8, "DD-r²SCAN": 0.83, "HISS": 0.87, "r²SCAN": 0.75}, {"member": "(+1/0)", "note": "Its own record has further notes.", "HSE06": 0.97, "DD-r²SCAN": 1.03, "r²SCAN": 0.98}, {"member": "(0/-1)", "note": "Its own record has further notes.", "HSE06": 0.78, "DD-r²SCAN": 0.87, "HISS": 0.85, "r²SCAN": 0.82}, {"member": "(-1/-2)", "note": "Its own record has further notes.", "HSE06": 0.95, "r²SCAN": 0.97}]}, {"quantity": "the classical barrier to capturing an electron, in eV, where the level is in the gap and the curves give one under 2.5", "methods_and_checks": ["DFT, in supercells of 120 to 224 sites, with the screened hybrid HSE06, r²SCAN with 1/ε∞ of exact exchange (DD-r²SCAN), the middle-range hybrid HISS and plain r²SCAN. Each has its own band edges and its own curves, along the line between the two charges' minima. A small v is a vacancy. These missed their lab check: half of 16 in HSE06 were 0.12 to 2.3 eV where the measured activation energy is under 0.09, so a high one doesn't show that the real capture is slow."], "members": [{"member": "(+3/+2)", "note": "HSE06's is over 2.5."}, {"member": "(+2/+1)", "note": "HSE06's is over 2.5."}, {"member": "(+1/0)", "note": "Its own record has further notes. HSE06's is not found, as the level stops moving. DD-r²SCAN's and r²SCAN's rest on an extended curve."}, {"member": "(0/-1)", "note": "Its own record has further notes.", "HSE06": 0.08, "r²SCAN": 0.02}, {"member": "(-1/-2)", "note": "Its own record has further notes.", "HSE06": 0.09, "DD-r²SCAN": 0.0, "HISS": 0.0}]}, {"quantity": "the classical barrier to capturing a hole, in eV, where the level is in the gap and the curves give one under 2.5", "methods_and_checks": ["DFT, in supercells of 120 to 224 sites, with the screened hybrid HSE06, r²SCAN with 1/ε∞ of exact exchange (DD-r²SCAN), the middle-range hybrid HISS and plain r²SCAN. Each has its own band edges and its own curves, along the line between the two charges' minima. A small v is a vacancy. These missed their lab check: half of 16 in HSE06 were 0.12 to 2.3 eV where the measured activation energy is under 0.09, so a high one doesn't show that the real capture is slow."], "members": [{"member": "(+3/+2)", "r²SCAN": 0.06}, {"member": "(+2/+1)", "note": "HSE06's, DD-r²SCAN's, HISS's and r²SCAN's rest on an extended curve."}, {"member": "(+1/0)", "note": "Its own record has further notes. HSE06's is over 2.5. r²SCAN's rests on an extended curve."}, {"member": "(0/-1)", "note": "Its own record has further notes. HSE06's is over 2.5."}, {"member": "(-1/-2)", "note": "Its own record has further notes. HSE06's is over 2.5."}]}]}